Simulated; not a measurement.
{"molecule": "RuH(PF3)4", "what": "The cross section and rate for the ionisation of hydridotetrakis(trifluorophosphine)ruthenium by electrons, with its polarisability, in the gas", "formula": "HF12P4Ru", "ligands": {"PF3": "trifluorophosphine"}, "about": "Each species is calculated as one molecule in vacuum, in its lowest form found. Molecules are chosen to fill series, and some have never been made.", "series": ["The ions of MH(PF3)4, in the gas", "The ions of RuHₙ(PF3)4, in the gas", "The ions of RuH(PF3)ₙ, in the gas"], "method": {"structure": "The lowest form found of the neutral, a doublet, from starts that the learned potential OrbMol-v2 proposed. It was relaxed in ωB97X-D3(BJ), in PySCF.", "cross_section": "The binary-encounter-Bethe (BEB) model of Kim and Rudd (Phys. Rev. A 50, 3954), a formula with no fitted constant, on the binding and kinetic energies of Hartree–Fock orbitals from PySCF 2.15.1. Those are in def2-TZVP. The level with the largest share (97%) of the orbital that ωB97X-D3(BJ)'s ion lacks is moved to ωB97M-V's vertical ionisation energy, as is any that lies above that, and the others keep Hartree–Fock's energies, which are often too deep. The rates depend strongly on those levels, so they're rougher than the peak. It's the total over all the ions that a collision gives, but leaves out excitation followed by autoionisation. Orbitals of like energies are listed together. Atoms beyond Ne have that basis uncontracted, and SBKJC core potentials, after Huo and Kim (Chem. Phys. Lett. 319, 576). Ionisation from those cores is left out.", "on_G₀W₀'s_levels": "The same sum, on ωB97X-D3(BJ)'s orbitals in that basis, with their binding energies from PySCF's G₀W₀ (density-fitted, by analytic continuation), and with no level moved. Each estimates a band of the photoelectron spectrum, without spin–orbit coupling, though beyond about 20 eV a real band often breaks up into satellites. Levels that DFT puts deeper than 40 eV only keep DFT's energies, and are marked so. A level's make-up is Löwdin's, in the free atoms' orbitals. Each spin has levels of its own, which only roughly stand for the ion's multiplets.", "dipole_and_polarisability": "ωB97M-V without its VV10 term, in PySCF, with all electrons in x2c-TZVPPall and diffuse functions. The polarisability is the electronic part alone, from the dipole in small static fields."}, "checks_against_measurements": ["On 1 measured peak cross section of a transition metal's compound, BEB on Hartree–Fock's levels is off by 0.30 Å² (2.0%), but that is too few to judge. BEB on G₀W₀'s levels is off by 9.7%.", "The rates, and the cross sections away from the peak, aren't checked.", "On 23 measured first photoelectron bands of transition metals' compounds (mostly closed shells), G₀W₀ is off by a mean of 0.25 eV (2.6%) and at most 0.7 eV, which passes the limit of 5% that was set beforehand. Their deeper levels aren't checked.", "On 16 measured polarisabilities (of hydrides, halides, three metallocenes and OsO4), ωB97M-V is off by a mean of 0.31 Å³ (3.6%), which passes the limit of 6% that was set beforehand, as do its trends. It had no case like this one, so this counts as unchecked."], "vertical_ionisation_energy_eV": {"ωB97M-V": 8.12, "PBE0-D3(BJ)": 8.12, "r²SCAN-D4": 8.02, "B2GP-PLYP-D3(BJ)": 8.25}, "Hartree–Fock_orbitals_[binding_eV,kinetic_eV,electrons]": [[9.1, 45.1, 1, "moved to the ionisation energy"], [12.0, 43.4, 1], [12.0, 53.8, 2], [12.1, 37.2, 1], [12.5, 46.2, 1], [12.6, 58.7, 1], [12.9, 55.7, 2], [14.3, 50.3, 1], [14.7, 51.2, 1], [15.1, 49.1, 1], [15.8, 49.1, 2], [16.1, 52.9, 1], [16.6, 49.0, 1], [17.0, 52.3, 1], [18.8, 90.6, 11], [19.2, 88.3, 13], [20.4, 81.7, 16], [21.6, 69.6, 6], [22.3, 73.1, 16], [22.3, 75.5, 2], [25.8, 62.9, 8], [45.2, 104.6, 16], [46.7, 92.5, 8], [60.8, 59.5, 3], [62.0, 59.5, 3], [88.8, 37.2, 2], [717.4, 1013.4, 24]], "BEB_cross_section_Å²": {"10 eV": 0.166, "12 eV": 0.337, "15 eV": 1.22, "20 eV": 3.36, "30 eV": 10.2, "50 eV": 18.4, "70 eV": 21.9, "100 eV": 23.5, "200 eV": 21.6, "500 eV": 14.2, "1000 eV": 9.06}, "its_peak": {"eV": 112, "Å²": 23.6}, "BEB_rate_coefficient_for_Maxwellian_electrons_m³_per_s": {"kT = 2 eV": {"value": 2.6e-16, "with_the_methods'_highest_and_lowest_ionisation_energies": [2.4e-16, 2.7e-16]}, "kT = 3 eV": {"value": 2e-15, "with_the_methods'_highest_and_lowest_ionisation_energies": [2e-15, 2.1e-15]}, "kT = 5 eV": {"value": 1.5e-14, "with_the_methods'_highest_and_lowest_ionisation_energies": [1.5e-14, 1.5e-14]}, "kT = 10 eV": {"value": 1e-13, "with_the_methods'_highest_and_lowest_ionisation_energies": [1e-13, 1e-13]}}, "on_G₀W₀'s_levels": {"G₀W₀_levels_[binding_eV,kinetic_eV,electrons,make-up]": [[8.0, 49.8, 1, "33% Ru 4d, 25% P 3p"], [10.4, 56.9, 3, "61% Ru 4d"], [10.6, 52.6, 1, "54% Ru 4d"], [10.6, 59.7, 1, "83% Ru 4d"], [10.9, 59.5, 1, "82% Ru 4d"], [11.2, 40.9, 1, "37% H 1s, 22% Ru 4d"], [11.3, 45.4, 1, "38% Ru 4d, 28% H 1s"], [12.8, 57.3, 2, "32% F 2p, 25% Ru 4d"], [13.7, 59.0, 1, "39% F 2p, 23% Ru 4d"], [14.1, 61.1, 1, "41% F 2p, 26% Ru 4d"], [14.2, 56.0, 2, "42% Ru 4d, 30% F 2p"], [14.7, 61.0, 2, "50% F 2p"], [16.1, 93.1, 8, "100% F 2p"], [16.5, 89.1, 14, "97% F 2p"], [16.8, 86.1, 2, "94% F 2p"], [17.7, 81.8, 16, "98% F 2p"], [18.8, 64.8, 6, "75% F 2p"], [19.4, 61.6, 2, "70% F 2p"], [19.7, 74.5, 16, "81% F 2p"], [22.8, 62.7, 8, "56% F 2p, 25% P 3s"], [38.6, 105.3, 16, "88% F 2s"], [40.1, 90.0, 8, "75% F 2s"], [54.3, 59.9, 6, "98% Ru 4p", "DFT's"], [77.7, 37.4, 2, "94% Ru 4s", "DFT's"], [675.4, 1012.8, 24, "100% F 1s", "DFT's"]], "BEB_cross_section_Å²": {"10 eV": 0.165, "12 eV": 0.731, "15 eV": 2.11, "20 eV": 5.86, "30 eV": 14.7, "50 eV": 23.9, "70 eV": 27.6, "100 eV": 29.1, "200 eV": 26.0, "500 eV": 16.9, "1000 eV": 10.7}, "its_peak": {"eV": 104, "Å²": 29.1}, "BEB_rate_coefficient_for_Maxwellian_electrons_m³_per_s": {"kT = 2 eV": 4.2e-16, "kT = 3 eV": 3.3e-15, "kT = 5 eV": 2.4e-14, "kT = 10 eV": 1.5e-13}, "agreement": "Its first level, at 8.03 eV, is 1% below ωB97M-V's vertical ionisation energy. Its peak is 23% above that on Hartree–Fock's levels, and its rate at kT = 3 eV is 66% above theirs."}, "in_ωB97M-V": {"dipole_moment_D": 0.46, "mean_polarisability_Å³": 19.5}, "atoms_in_ωB97X-D3(BJ)_Å": "Ru 0.000 0.000 0.000; H -0.309 0.517 -1.525; F 2.562 -0.191 -1.966; P 2.041 0.524 -0.683; F 2.331 1.995 -1.106; F 3.293 0.296 0.221; F -3.025 -0.519 -1.013; P -2.201 0.230 0.077; F -3.030 -0.214 1.323; F -2.812 1.651 -0.109; F 1.731 -1.161 2.529; P 0.421 -0.405 2.144; F 0.557 0.791 3.141; F -0.584 -1.267 2.971; F -0.993 -3.080 0.028; P 0.021 -2.080 -0.621; F 1.318 -2.930 -0.417; F -0.244 -2.444 -2.114", "run_times": ["ωB97X-D3(BJ) relaxations of a neutral species, with its vibrations, and its single points in four functionals and with spin–orbit coupling, and its ions at that structure, its Hartree–Fock orbitals and its dipole in small fields, in PySCF (18 atoms): 5,437 s on 16 vCPUs (AMD EPYC).", "ωB97X-D3(BJ) single points of a neutral and its cation, with the neutral's Hartree–Fock orbitals and G0W0 levels, in PySCF (18 atoms): 2,418 s on 32 vCPUs (AMD EPYC)."]}